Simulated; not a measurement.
{"series": "exchange with a surface group, as the face changes (reaction: Ga(CH₃)₃(g) + H* → Ga(CH₃)₂* + CH₄(g); crystal: GaN; cover of the other sites: H)", "what_changes": "the face", "about": "These values are gathered from the members' own records, and the series may have further members that aren't given here. A pair of members is compared in the methods that have both. The methods disagree on it if two put it in opposite orders, each by more than any stated margin, and it's otherwise too close to tell if one is within that margin. Signs are counted likewise. A percentage is null where the mean size is within the margin. Agreement between methods doesn't show that they're right.", "quantities": [{"quantity": "the barrier from the lowest earlier minimum on the surface to the saddle, in eV", "methods_and_checks": ["Plane-wave PAW DFT on slabs in the DFT code, with no zero-point terms. A learned potential proposed the structures, r²SCAN+rVV10 converged them, and any other method is a single point on those. This sort of step hasn't been checked against measurements. Where 17 of our saddles' energies from the gas were set against experiments, mostly for small molecules on silicon and metals, r²SCAN+rVV10 was off by 0.38 eV on average (70% of their mean size), and too low in 16. On the same structures the error was 0.30 eV (55%) in rev-vdW-DF2, 0.28 eV (51%) in RPBE. RPBE has no dispersion term, so can put a state that dispersion binds, as it does a large adsorbed molecule, far too high. The methods' agreement is therefore also counted without it."], "members": [{"member": "(000-1), at a surface N atom, with one top atom in four uncovered", "r²SCAN+rVV10": 1.46, "HSE06-D3(BJ)": 1.54, "rev-vdW-DF2": 1.34, "RPBE": 1.35, "ωB97M-V": 1.67}, {"member": "(0001), at a surface Ga atom, with one top atom in four uncovered", "note": "Other bonds changed too, so its value isn't this step's."}, {"member": "(0001)-2×2 with N adatoms, at a surface N adatom", "note": "Its own record lists a doubt. Its barrier is out of a deeper well, in which a ligand has passed to the surface.", "r²SCAN+rVV10": 1.8, "HSE06-D3(BJ)": 1.88, "rev-vdW-DF2": 1.71, "RPBE": 1.71, "ωB97M-V": 1.98}], "agreement": {"margin": 0.03, "all methods but RPBE": {"on_each_member's_sign": {"agree": 2, "disagree": 0}, "on_each_pair's_order": {"agree": 1, "disagree": 0}}, "all methods": {"on_each_member's_sign": {"agree": 2, "disagree": 0}, "on_each_pair's_order": {"agree": 1, "disagree": 0}}, "HSE06-D3(BJ) against r²SCAN+rVV10": {"on_each_member's_sign": {"agree": 2, "disagree": 0}, "on_each_pair's_order": {"agree": 1, "disagree": 0}, "mean_difference": 0.08, "mean_absolute_difference_as_percent_of_the_mean_size": 4.9, "mean_absolute_difference_in_changes_between_members_as_percent_of_their_mean_size": 0.0}, "rev-vdW-DF2 against r²SCAN+rVV10": {"on_each_member's_sign": {"agree": 2, "disagree": 0}, "on_each_pair's_order": {"agree": 1, "disagree": 0}, "mean_difference": -0.105, "mean_absolute_difference_as_percent_of_the_mean_size": 6.4, "mean_absolute_difference_in_changes_between_members_as_percent_of_their_mean_size": 8.8}, "ωB97M-V against r²SCAN+rVV10": {"on_each_member's_sign": {"agree": 2, "disagree": 0}, "on_each_pair's_order": {"agree": 1, "disagree": 0}, "mean_difference": 0.195, "mean_absolute_difference_as_percent_of_the_mean_size": 12.0, "mean_absolute_difference_in_changes_between_members_as_percent_of_their_mean_size": 8.8}, "RPBE against r²SCAN+rVV10": {"on_each_member's_sign": {"agree": 2, "disagree": 0}, "on_each_pair's_order": {"agree": 1, "disagree": 0}, "mean_difference": -0.1, "mean_absolute_difference_as_percent_of_the_mean_size": 6.1, "mean_absolute_difference_in_changes_between_members_as_percent_of_their_mean_size": 5.9}}}, {"quantity": "the largest rise on the whole way from the reactants to the products, any desorption included, in eV", "methods_and_checks": ["Plane-wave PAW DFT on slabs in the DFT code, with no zero-point terms. A learned potential proposed the structures, r²SCAN+rVV10 converged them, and any other method is a single point on those. This sort of step hasn't been checked against measurements. Where 17 of our saddles' energies from the gas were set against experiments, mostly for small molecules on silicon and metals, r²SCAN+rVV10 was off by 0.38 eV on average (70% of their mean size), and too low in 16. On the same structures the error was 0.30 eV (55%) in rev-vdW-DF2, 0.28 eV (51%) in RPBE. RPBE has no dispersion term, so can put a state that dispersion binds, as it does a large adsorbed molecule, far too high. The methods' agreement is therefore also counted without it."], "members": [{"member": "(000-1), at a surface N atom, with one top atom in four uncovered", "r²SCAN+rVV10": 1.46, "HSE06-D3(BJ)": 1.54, "rev-vdW-DF2": 1.34, "RPBE": 1.35, "ωB97M-V": 1.67}, {"member": "(0001), at a surface Ga atom, with one top atom in four uncovered", "note": "Other bonds changed too, so its value isn't this step's."}, {"member": "(0001)-2×2 with N adatoms, at a surface N adatom", "note": "Its own record lists a doubt. Its barrier is out of a deeper well, in which a ligand has passed to the surface.", "r²SCAN+rVV10": 1.8, "HSE06-D3(BJ)": 1.88, "rev-vdW-DF2": 1.71, "RPBE": 1.71, "ωB97M-V": 1.98}], "agreement": {"margin": 0.03, "all methods but RPBE": {"on_each_member's_sign": {"agree": 2, "disagree": 0}, "on_each_pair's_order": {"agree": 1, "disagree": 0}}, "all methods": {"on_each_member's_sign": {"agree": 2, "disagree": 0}, "on_each_pair's_order": {"agree": 1, "disagree": 0}}, "HSE06-D3(BJ) against r²SCAN+rVV10": {"on_each_member's_sign": {"agree": 2, "disagree": 0}, "on_each_pair's_order": {"agree": 1, "disagree": 0}, "mean_difference": 0.08, "mean_absolute_difference_as_percent_of_the_mean_size": 4.9, "mean_absolute_difference_in_changes_between_members_as_percent_of_their_mean_size": 0.0}, "rev-vdW-DF2 against r²SCAN+rVV10": {"on_each_member's_sign": {"agree": 2, "disagree": 0}, "on_each_pair's_order": {"agree": 1, "disagree": 0}, "mean_difference": -0.105, "mean_absolute_difference_as_percent_of_the_mean_size": 6.4, "mean_absolute_difference_in_changes_between_members_as_percent_of_their_mean_size": 8.8}, "ωB97M-V against r²SCAN+rVV10": {"on_each_member's_sign": {"agree": 2, "disagree": 0}, "on_each_pair's_order": {"agree": 1, "disagree": 0}, "mean_difference": 0.195, "mean_absolute_difference_as_percent_of_the_mean_size": 12.0, "mean_absolute_difference_in_changes_between_members_as_percent_of_their_mean_size": 8.8}, "RPBE against r²SCAN+rVV10": {"on_each_member's_sign": {"agree": 2, "disagree": 0}, "on_each_pair's_order": {"agree": 1, "disagree": 0}, "mean_difference": -0.1, "mean_absolute_difference_as_percent_of_the_mean_size": 6.1, "mean_absolute_difference_in_changes_between_members_as_percent_of_their_mean_size": 5.9}}}, {"quantity": "the saddle's energy from the gas, in eV", "methods_and_checks": ["Plane-wave PAW DFT on slabs in the DFT code, with no zero-point terms. A learned potential proposed the structures, r²SCAN+rVV10 converged them, and any other method is a single point on those. This sort of step hasn't been checked against measurements. Where 17 of our saddles' energies from the gas were set against experiments, mostly for small molecules on silicon and metals, r²SCAN+rVV10 was off by 0.38 eV on average (70% of their mean size), and too low in 16. On the same structures the error was 0.30 eV (55%) in rev-vdW-DF2, 0.28 eV (51%) in RPBE. RPBE has no dispersion term, so can put a state that dispersion binds, as it does a large adsorbed molecule, far too high. The methods' agreement is therefore also counted without it."], "members": [{"member": "(000-1), at a surface N atom, with one top atom in four uncovered", "r²SCAN+rVV10": -0.32, "HSE06-D3(BJ)": -0.4, "rev-vdW-DF2": -0.18, "RPBE": 0.92, "ωB97M-V": -0.16}, {"member": "(0001), at a surface Ga atom, with one top atom in four uncovered", "note": "Its own record lists a doubt.", "r²SCAN+rVV10": 0.96, "HSE06-D3(BJ)": 0.93, "rev-vdW-DF2": 0.98, "RPBE": 1.96}, {"member": "(0001)-2×2 with N adatoms, at a surface N adatom", "note": "Its own record lists a doubt. Its barrier is out of a deeper well, in which a ligand has passed to the surface.", "r²SCAN+rVV10": -0.11, "HSE06-D3(BJ)": -0.25, "rev-vdW-DF2": 0.12, "RPBE": 1.01, "ωB97M-V": -0.1}], "agreement": {"margin": 0.03, "all methods but RPBE": {"on_each_member's_sign": {"agree": 2, "disagree": 1}, "on_each_pair's_order": {"agree": 3, "disagree": 0}}, "all methods": {"on_each_member's_sign": {"agree": 1, "disagree": 2}, "on_each_pair's_order": {"agree": 3, "disagree": 0}}, "HSE06-D3(BJ) against r²SCAN+rVV10": {"on_each_member's_sign": {"agree": 3, "disagree": 0}, "on_each_pair's_order": {"agree": 3, "disagree": 0}, "mean_difference": -0.0833, "mean_absolute_difference_as_percent_of_the_mean_size": 18.0, "mean_absolute_difference_in_changes_between_members_as_percent_of_their_mean_size": 8.6}, "rev-vdW-DF2 against r²SCAN+rVV10": {"on_each_member's_sign": {"agree": 2, "disagree": 1}, "on_each_pair's_order": {"agree": 3, "disagree": 0}, "mean_difference": 0.13, "mean_absolute_difference_as_percent_of_the_mean_size": 28.1, "mean_absolute_difference_in_changes_between_members_as_percent_of_their_mean_size": 16.4}, "ωB97M-V against r²SCAN+rVV10": {"on_each_member's_sign": {"agree": 2, "disagree": 0}, "on_each_pair's_order": {"agree": 1, "disagree": 0}, "mean_difference": 0.085, "mean_absolute_difference_as_percent_of_the_mean_size": 39.5, "mean_absolute_difference_in_changes_between_members_as_percent_of_their_mean_size": 71.4}, "RPBE against r²SCAN+rVV10": {"on_each_member's_sign": {"agree": 1, "disagree": 2}, "on_each_pair's_order": {"agree": 3, "disagree": 0}, "mean_difference": 1.12, "mean_absolute_difference_as_percent_of_the_mean_size": 241.7, "mean_absolute_difference_in_changes_between_members_as_percent_of_their_mean_size": 18.8}}}, {"quantity": "the adsorption energy, in eV", "methods_and_checks": ["Plane-wave PAW DFT on slabs in the DFT code, with no zero-point terms. A learned potential proposed the structures, r²SCAN+rVV10 converged them, and any other method is a single point on those. This sort of step hasn't been checked against measurements. Where 17 of our saddles' energies from the gas were set against experiments, mostly for small molecules on silicon and metals, r²SCAN+rVV10 was off by 0.38 eV on average (70% of their mean size), and too low in 16. On the same structures the error was 0.30 eV (55%) in rev-vdW-DF2, 0.28 eV (51%) in RPBE. RPBE has no dispersion term, so can put a state that dispersion binds, as it does a large adsorbed molecule, far too high. The methods' agreement is therefore also counted without it."], "members": [{"member": "(000-1), at a surface N atom, with one top atom in four uncovered", "r²SCAN+rVV10": -1.78, "HSE06-D3(BJ)": -1.94, "rev-vdW-DF2": -1.52, "RPBE": -0.43, "ωB97M-V": -1.83}, {"member": "(0001)-2×2 with N adatoms, at a surface N adatom", "note": "Its own record lists a doubt. Its barrier is out of a deeper well, in which a ligand has passed to the surface.", "r²SCAN+rVV10": -0.9, "HSE06-D3(BJ)": -1.05, "rev-vdW-DF2": -0.74, "RPBE": 0.06, "ωB97M-V": -0.86}], "agreement": {"margin": 0.03, "all methods but RPBE": {"on_each_member's_sign": {"agree": 2, "disagree": 0}, "on_each_pair's_order": {"agree": 1, "disagree": 0}}, "all methods": {"on_each_member's_sign": {"agree": 1, "disagree": 1}, "on_each_pair's_order": {"agree": 1, "disagree": 0}}, "HSE06-D3(BJ) against r²SCAN+rVV10": {"on_each_member's_sign": {"agree": 2, "disagree": 0}, "on_each_pair's_order": {"agree": 1, "disagree": 0}, "mean_difference": -0.155, "mean_absolute_difference_as_percent_of_the_mean_size": 11.6, "mean_absolute_difference_in_changes_between_members_as_percent_of_their_mean_size": 1.1}, "rev-vdW-DF2 against r²SCAN+rVV10": {"on_each_member's_sign": {"agree": 2, "disagree": 0}, "on_each_pair's_order": {"agree": 1, "disagree": 0}, "mean_difference": 0.21, "mean_absolute_difference_as_percent_of_the_mean_size": 15.7, "mean_absolute_difference_in_changes_between_members_as_percent_of_their_mean_size": 11.4}, "ωB97M-V against r²SCAN+rVV10": {"on_each_member's_sign": {"agree": 2, "disagree": 0}, "on_each_pair's_order": {"agree": 1, "disagree": 0}, "mean_difference": -0.005, "mean_absolute_difference_as_percent_of_the_mean_size": 3.4, "mean_absolute_difference_in_changes_between_members_as_percent_of_their_mean_size": 10.2}, "RPBE against r²SCAN+rVV10": {"on_each_member's_sign": {"agree": 1, "disagree": 1}, "on_each_pair's_order": {"agree": 1, "disagree": 0}, "mean_difference": 1.16, "mean_absolute_difference_as_percent_of_the_mean_size": 86.2, "mean_absolute_difference_in_changes_between_members_as_percent_of_their_mean_size": 44.3}}}, {"quantity": "the reaction energy, in eV", "methods_and_checks": ["Plane-wave PAW DFT on slabs in the DFT code, with no zero-point terms. A learned potential proposed the structures, r²SCAN+rVV10 converged them, and any other method is a single point on those. This sort of step hasn't been checked against measurements. Where 17 of our saddles' energies from the gas were set against experiments, mostly for small molecules on silicon and metals, r²SCAN+rVV10 was off by 0.38 eV on average (70% of their mean size), and too low in 16. On the same structures the error was 0.30 eV (55%) in rev-vdW-DF2, 0.28 eV (51%) in RPBE. RPBE has no dispersion term, so can put a state that dispersion binds, as it does a large adsorbed molecule, far too high. The methods' agreement is therefore also counted without it."], "members": [{"member": "(000-1), at a surface N atom, with one top atom in four uncovered", "r²SCAN+rVV10": -1.01, "HSE06-D3(BJ)": -1.09, "rev-vdW-DF2": -0.9, "RPBE": -0.26, "ωB97M-V": -0.98}, {"member": "(0001), at a surface Ga atom, with one top atom in four uncovered", "note": "Other bonds changed too, so its value isn't this step's."}, {"member": "(0001)-2×2 with N adatoms, at a surface N adatom", "note": "Its own record lists a doubt. Its barrier is out of a deeper well, in which a ligand has passed to the surface.", "r²SCAN+rVV10": -0.89, "HSE06-D3(BJ)": -0.98, "rev-vdW-DF2": -0.84, "RPBE": -0.52, "ωB97M-V": -0.87}], "agreement": {"margin": 0.03, "all methods but RPBE": {"on_each_member's_sign": {"agree": 2, "disagree": 0}, "on_each_pair's_order": {"agree": 1, "disagree": 0}}, "all methods": {"on_each_member's_sign": {"agree": 2, "disagree": 0}, "on_each_pair's_order": {"agree": 0, "disagree": 1}}, "HSE06-D3(BJ) against r²SCAN+rVV10": {"on_each_member's_sign": {"agree": 2, "disagree": 0}, "on_each_pair's_order": {"agree": 1, "disagree": 0}, "mean_difference": -0.085, "mean_absolute_difference_as_percent_of_the_mean_size": 8.9, "mean_absolute_difference_in_changes_between_members_as_percent_of_their_mean_size": 8.3}, "rev-vdW-DF2 against r²SCAN+rVV10": {"on_each_member's_sign": {"agree": 2, "disagree": 0}, "on_each_pair's_order": {"agree": 1, "disagree": 0}, "mean_difference": 0.08, "mean_absolute_difference_as_percent_of_the_mean_size": 8.4, "mean_absolute_difference_in_changes_between_members_as_percent_of_their_mean_size": 50.0}, "ωB97M-V against r²SCAN+rVV10": {"on_each_member's_sign": {"agree": 2, "disagree": 0}, "on_each_pair's_order": {"agree": 1, "disagree": 0}, "mean_difference": 0.025, "mean_absolute_difference_as_percent_of_the_mean_size": 2.6, "mean_absolute_difference_in_changes_between_members_as_percent_of_their_mean_size": 8.3}, "RPBE against r²SCAN+rVV10": {"on_each_member's_sign": {"agree": 2, "disagree": 0}, "on_each_pair's_order": {"agree": 0, "disagree": 1}, "mean_difference": 0.56, "mean_absolute_difference_as_percent_of_the_mean_size": 58.9, "mean_absolute_difference_in_changes_between_members_as_percent_of_their_mean_size": 316.7}}}]}